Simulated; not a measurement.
{"material": "amorphous La₀.₉Hf₀.₁O₁.₅₅ on InAlAs₂", "family": "amorphous insulators on silicon, germanium and other cubic channels", "design": {"channel": "InAlAs2", "host": "La", "guest": "Hf", "share": 0.1, "nitrogen": 0}, "what": "one periodic stack of amorphous La₀.₉Hf₀.₁O₁.₅₅ and InAlAs₂(001), with two interfaces", "formula": "Al24Hf5In24La44As40O88", "method": "A stack is periodic, with two abrupt interfaces on InAlAs₂(001), and has no native oxide, interlayer, hydrogen or fixed charge. Both of the channel's faces end in Al and In. The insulator has just enough extra anions to take the electrons of the faces' cut bonds. The channel is an unstrained, ordered cell of eight atoms, and not a random alloy. The insulator was melted and quenched between the faces by the learned potential PET-MAD, with every mass set to 25 u, under restraints that keep the channel whole, its back bonds free of anions, the anions apart and the film unpolarised. Then r²SCAN relaxed it for up to about eight steps at one k-point, with the channel's inner planes held, and lined up the two sides by the potentials at their atoms. The insulator's edges are medians over 6 cells of the glass alone, which PET-MAD quenched and r²SCAN relaxed. They are from PBE0 with 1/ε∞ of exact exchange, in one snapshot of PET-MAD's zero-point and 300 K vibrations. The channel's edges are HSE06's at r²SCAN's lattice, with the valence edge raised as spin–orbit coupling raises r²SCAN's. The code is our DFT code, but for the channel's lattice and spin–orbit shift and the glass's ε∞, which are VASP's.", "check_against_measurements": {"summary": "This method failed its check, against internal photoemission from one group on 12 channels and photoemission from seven groups on silicon. Between channels, a change in the insulator's conduction edge over the channel's valence edge was 0.68 eV off (root mean square), where 0.5 was allowed and predicting no change gives 0.70. A change of insulator was 0.69 eV off for electrons, against 0.64, and 0.87 for holes, against 0.92. Without silica, both were about twice as far off as predicting no change. Against internal photoemission, the conduction edges of insulators other than silica lay 0.5 eV too low on silicon, on average, and 0.5 eV too high on germanium. Barriers for holes were 0.7 eV too high on average, and Al₂O₃'s and HfO₂'s on silicon 0.9 to 2.3 eV too high. Nine of the alloy channels weren't compared, SiGe among them. The channel's gap, which the barrier for electrons subtracts, is unchecked, as are the density, the permittivity and the bonds.", "properties": {}}, "caveats": ["The potential feels no long-range field, and it sets where the ions near the interface end up, and so the interface's dipole. Melting eight pairs again in r²SCAN moved their mean barriers by up to 0.7 eV, and the standard errors leave that out.", "A stack has a gap if r²SCAN gives it over 0.3 eV at its one k-point. The others are averaged in, and the mean is unsound if they are the majority.", "By our own rule, a cell is partly crystallised if its cations' strongest Bragg peak is over half a perfect crystal's. Glassy ones have 0.15 to 0.4 of it, and some lie between.", "The hybrid's gaps of these glasses can miss those of real films by about 2 eV either way. Silica's is 9.9 eV against a measured 8.9 (Afanas'ev and Stesmans, 2000)."], "this_stack": {"electron_barrier_ev": 1.698, "hole_barrier_ev": 2.101, "r2scan_gap_at_one_k_point_ev": 1.998}, "mean_of_all_stacks": {"electron_barrier_ev": 1.807, "hole_barrier_ev": 1.991, "percent_with_a_gap": 100.0}, "partly_crystallised": false, "strongest_bragg_peak_of_the_cations": 0.263, "mean_atom_of_the_channel_faces": {"bonds_to_insulator_anions": 2.062, "bonds_to_insulator_cations": 0.062, "bonds_along_the_face": 0.0, "share_with_under_four_bonds": 0.0}, "largest_force_left_ev_angstrom": 0.085, "quench_ps": 13.8, "structure_from_learned_potential": {"lattice_angstrom": [[11.771, 0.0, 0.0], [0.0, 11.771, 0.0], [0.0, 0.0, 33.499]], "sites_fractional": [["Al", 0.0096, 0.0127, 0.4462], ["In", 0.2442, 0.2065, 0.4295], ["Al", 0.031, 0.5083, 0.4389], ["In", 0.2461, 0.7328, 0.4285], ["Al", 0.5503, 0.0011, 0.4429], ["In", 0.7421, 0.226, 0.4349], ["Al", 0.5057, 0.5289, 0.4493], ["In", 0.7351, 0.727, 0.4442], ["As", 0.1225, 0.3639, 0.3948], ["As", 0.4064, 0.1023, 0.3936], ["As", 0.1097, 0.8794, 0.3977], ["As", 0.401, 0.621, 0.3927], ["As", 0.6057, 0.3761, 0.4025], ["As", 0.8953, 0.1195, 0.3945], ["As", 0.6256, 0.8632, 0.3952], ["As", 0.8911, 0.6242, 0.399], ["Al", 0.0003, 0.2488, 0.3505], ["In", 0.2497, 0.9965, 0.3505], ["Al", 0.9962, 0.7498, 0.3522], ["In", 0.2529, 0.4977, 0.3513], ["Al", 0.5017, 0.2509, 0.3525], ["In", 0.7526, 0.9983, 0.3515], ["Al", 0.5045, 0.7527, 0.35], ["In", 0.748, 0.4978, 0.3548], ["As", 0.1142, 0.125, 0.3075], ["As", 0.3858, 0.375, 0.3075], ["As", 0.1142, 0.625, 0.3075], ["As", 0.3858, 0.875, 0.3075], ["As", 0.6142, 0.125, 0.3075], ["As", 0.8858, 0.375, 0.3075], ["As", 0.6142, 0.625, 0.3075], ["As", 0.8858, 0.875, 0.3075], ["Al", 0.0, 0.0, 0.2635], ["In", 0.25, 0.25, 0.2635], ["Al", 0.0, 0.5, 0.2635], ["In", 0.25, 0.75, 0.2635], ["Al", 0.5, 0.0, 0.2635], ["In", 0.75, 0.25, 0.2635], ["Al", 0.5, 0.5, 0.2635], ["In", 0.75, 0.75, 0.2635], ["As", 0.1142, 0.375, 0.2196], ["As", 0.3858, 0.125, 0.2196], ["As", 0.1142, 0.875, 0.2196], ["As", 0.3858, 0.625, 0.2196], ["As", 0.6142, 0.375, 0.2196], ["As", 0.8858, 0.125, 0.2196], ["As", 0.6142, 0.875, 0.2196], ["As", 0.8858, 0.625, 0.2196], ["Al", 0.0, 0.25, 0.1757], ["In", 0.25, 0.0, 0.1757], ["Al", 0.0, 0.75, 0.1757], ["In", 0.25, 0.5, 0.1757], ["Al", 0.5, 0.25, 0.1757], ["In", 0.75, 0.0, 0.1757], ["Al", 0.5, 0.75, 0.1757], ["In", 0.75, 0.5, 0.1757], ["As", 0.1142, 0.125, 0.1318], ["As", 0.3858, 0.375, 0.1318], ["As", 0.1142, 0.625, 0.1318], ["As", 0.3858, 0.875, 0.1318], ["As", 0.6142, 0.125, 0.1318], ["As", 0.8858, 0.375, 0.1318], ["As", 0.6142, 0.625, 0.1318], ["As", 0.8858, 0.875, 0.1318], ["Al", 0.9856, 0.0097, 0.0894], ["In", 0.2488, 0.2526, 0.0863], ["Al", 0.9976, 0.5005, 0.0881], ["In", 0.2493, 0.755, 0.0863], ["Al", 0.4977, 0.9997, 0.0882], ["In", 0.7491, 0.2528, 0.0844], ["Al", 0.4987, 0.4999, 0.085], ["In", 0.7518, 0.7517, 0.0876], ["As", 0.1051, 0.3761, 0.0418], ["As", 0.3867, 0.122, 0.0414], ["As", 0.106, 0.8938, 0.0467], ["As", 0.3879, 0.631, 0.04], ["As", 0.6119, 0.3794, 0.035], ["As", 0.8941, 0.1346, 0.0402], ["As", 0.6231, 0.8869, 0.044], ["As", 0.8888, 0.6263, 0.0433], ["Al", 0.0115, 0.2856, 0.9807], ["In", 0.2065, 0.0433, 0.0012], ["Al", 0.0103, 0.7593, 0.0031], ["In", 0.2196, 0.5262, 0.0021], ["Al", 0.5081, 0.233, 0.9923], ["In", 0.7277, 0.0433, 0.9994], ["Al", 0.5267, 0.7527, 0.0002], ["In", 0.74, 0.531, 0.9948], ["O", 0.1897, 0.9307, 0.7274], ["O", 0.6889, 0.2998, 0.8897], ["O", 0.6786, 0.2863, 0.7283], ["La", 0.2397, 0.5036, 0.8482], ["La", 0.2665, 0.7642, 0.5768], ["O", 0.5699, 0.0521, 0.8803], ["O", 0.1432, 0.4043, 0.6367], ["O", 0.9444, 0.1191, 0.5611], ["O", 0.9466, 0.2132, 0.678], ["O", 0.2072, 0.8906, 0.8253], ["La", 0.7419, 0.7756, 0.9285], ["La", 0.0151, 0.7915, 0.6457], ["O", 0.8604, 0.8917, 0.6846], ["O", 0.9431, 0.9578, 0.4876], ["La", 0.855, 0.2404, 0.6118], ["La", 0.9854, 0.4945, 0.7891], ["La", 0.2117, 0.7258, 0.7341], ["O", 0.4014, 0.0187, 0.7332], ["La", 0.6855, 0.4632, 0.6962], ["O", 0.0376, 0.6711, 0.7029], ["O", 0.416, 0.0127, 0.8163], ["O", 0.7467, 0.8026, 0.5011], ["O", 0.5357, 0.4954, 0.6477], ["O", 0.6634, 0.5239, 0.5583], ["La", 0.0782, 0.4941, 0.5755], ["La", 0.7205, 0.6845, 0.8244], ["La", 0.5625, 0.1284, 0.5999], ["O", 0.8899, 0.1589, 0.8873], ["O", 0.6087, 0.7011, 0.8811], ["O", 0.4747, 0.7104, 0.5861], ["La", 0.8075, 0.1164, 0.7151], ["La", 0.2945, 0.9736, 0.4894], ["La", 0.5711, 0.8048, 0.5304], ["O", 0.9555, 0.1349, 0.7617], ["La", 0.713, 0.8883, 0.6384], ["La", 0.998, 0.4636, 0.68], ["O", 0.5298, 0.2077, 0.798], ["La", 0.8806, 0.3645, 0.903], ["O", 0.3531, 0.6135, 0.709], ["O", 0.4422, 0.1324, 0.6554], ["O", 0.3343, 0.3968, 0.798], ["Hf", 0.2831, 0.975, 0.778], ["O", 0.1117, 0.1732, 0.9693], ["O", 0.3338, 0.1674, 0.4832], ["La", 0.121, 0.0551, 0.5833], ["O", 0.3849, 0.3775, 0.879], ["O", 0.6418, 0.4969, 0.8334], ["La", 0.7911, 0.5968, 0.606], ["O", 0.988, 0.6051, 0.6247], ["O", 0.8926, 0.3463, 0.8259], ["O", 0.437, 0.2932, 0.584], ["O", 0.9083, 0.6873, 0.7911], ["O", 0.2544, 0.523, 0.9399], ["O", 0.7308, 0.126, 0.8341], ["O", 0.0396, 0.5667, 0.8592], ["La", 0.4407, 0.0289, 0.9339], ["O", 0.0444, 0.9963, 0.8741], ["O", 0.2904, 0.9569, 0.555], ["O", 0.4835, 0.9311, 0.4822], ["La", 0.0126, 0.6129, 0.9266], ["La", 0.4365, 0.793, 0.8409], ["O", 0.7077, 0.6824, 0.6644], ["La", 0.0124, 0.1702, 0.8289], ["O", 0.2874, 0.1056, 0.8898], ["La", 0.5337, 0.5049, 0.8902], ["O", 0.3135, 0.2731, 0.7069], ["O", 0.6271, 0.6648, 0.9767], ["O", 0.2656, 0.786, 0.6463], ["La", 0.7788, 0.0628, 0.5215], ["O", 0.1527, 0.3044, 0.8575], ["La", 0.498, 0.1845, 0.7245], ["O", 0.7074, 0.2068, 0.567], ["O", 0.885, 0.2407, 0.9582], ["O", 0.2057, 0.9526, 0.9469], ["O", 0.1231, 0.6758, 0.9836], ["O", 0.5221, 0.8688, 0.672], ["O", 0.3029, 0.7463, 0.4903], ["O", 0.1212, 0.1018, 0.4614], ["La", 0.491, 0.4932, 0.5812], ["O", 0.635, 0.9549, 0.5679], ["O", 0.9509, 0.4354, 0.4727], ["La", 0.6969, 0.3196, 0.8105], ["La", 0.5489, 0.8572, 0.7432], ["La", 0.2904, 0.2716, 0.6364], ["Hf", 0.2466, 0.5775, 0.5032], ["La", 0.1067, 0.1761, 0.7206], ["O", 0.8542, 0.5108, 0.7304], ["O", 0.125, 0.6622, 0.5369], ["O", 0.1455, 0.5961, 0.4514], ["O", 0.6654, 0.6996, 0.755], ["O", 0.0868, 0.3784, 0.7378], ["O", 0.9298, 0.3676, 0.5595], ["La", 0.8402, 0.7168, 0.7251], ["La", 0.2401, 0.3102, 0.9256], ["O", 0.3017, 0.5445, 0.5608], ["O", 0.6562, 0.0875, 0.4609], ["O", 0.861, 0.7486, 0.8756], ["O", 0.7189, 0.0985, 0.6469], ["O", 0.8261, 0.2407, 0.4901], ["La", 0.0275, 0.7736, 0.84], ["La", 0.3303, 0.3109, 0.5254], ["O", 0.6042, 0.1388, 0.9682], ["O", 0.3711, 0.8104, 0.7714], ["O", 0.4011, 0.4926, 0.4843], ["O", 0.815, 0.5439, 0.9367], ["La", 0.9667, 0.0413, 0.9377], ["Hf", 0.2073, 0.9545, 0.8848], ["La", 0.2958, 0.7309, 0.9387], ["O", 0.6229, 0.6012, 0.4675], ["O", 0.0446, 0.397, 0.9451], ["La", 0.3267, 0.9701, 0.6718], ["O", 0.6364, 0.0366, 0.7538], ["O", 0.1717, 0.5852, 0.784], ["O", 0.8479, 0.7954, 0.5979], ["Hf", 0.7167, 0.1341, 0.8955], ["O", 0.3633, 0.8779, 0.8937], ["O", 0.1876, 0.1009, 0.6473], ["La", 0.2791, 0.4446, 0.7389], ["La", 0.3455, 0.2239, 0.8321], ["La", 0.7898, 0.4515, 0.5119], ["O", 0.4021, 0.2398, 0.9567], ["La", 0.4663, 0.6831, 0.6586], ["La", 0.0201, 0.266, 0.5082], ["O", 0.6105, 0.871, 0.814], ["O", 0.1437, 0.7696, 0.8965], ["O", 0.2042, 0.1275, 0.7867], ["O", 0.4554, 0.8359, 0.9656], ["O", 0.1685, 0.4206, 0.5088], ["Hf", 0.588, 0.0446, 0.8155], ["O", 0.0814, 0.8572, 0.5845], ["O", 0.89, 0.5977, 0.5426], ["O", 0.7685, 0.9986, 0.9359], ["La", 0.9459, 0.7795, 0.5343], ["O", 0.8138, 0.4258, 0.6468], ["O", 0.1845, 0.2307, 0.5616], ["O", 0.9294, 0.7953, 0.9613], ["O", 0.3799, 0.6263, 0.8727]]}, "structure_after_r2scan": {"lattice_angstrom": [[11.771, 0.0, 0.0], [0.0, 11.771, 0.0], [0.0, 0.0, 33.499]], "sites_fractional": [["Al", 0.0041, 0.0151, 0.4462], ["In", 0.2356, 0.2143, 0.4313], ["Al", 0.0262, 0.508, 0.4387], ["In", 0.2413, 0.7328, 0.4305], ["Al", 0.5424, 0.0057, 0.442], ["In", 0.7377, 0.226, 0.4356], ["Al", 0.5011, 0.532, 0.4495], ["In", 0.7298, 0.7342, 0.4448], ["As", 0.1191, 0.368, 0.3939], ["As", 0.4002, 0.1115, 0.3947], ["As", 0.1087, 0.8805, 0.3984], ["As", 0.3973, 0.6255, 0.3934], ["As", 0.6043, 0.3782, 0.4028], ["As", 0.8913, 0.1217, 0.3946], ["As", 0.6205, 0.8664, 0.3949], ["As", 0.8878, 0.6295, 0.4001], ["Al", 0.9994, 0.2487, 0.3505], ["In", 0.2509, 0.9977, 0.3513], ["Al", 0.9963, 0.7505, 0.3526], ["In", 0.2535, 0.4989, 0.3514], ["Al", 0.5013, 0.2524, 0.3526], ["In", 0.7518, 0.9978, 0.3516], ["Al", 0.5033, 0.7529, 0.3499], ["In", 0.7487, 0.4993, 0.3554], ["As", 0.1142, 0.125, 0.3075], ["As", 0.3858, 0.375, 0.3075], ["As", 0.1142, 0.625, 0.3075], ["As", 0.3858, 0.875, 0.3075], ["As", 0.6142, 0.125, 0.3075], ["As", 0.8858, 0.375, 0.3075], ["As", 0.6142, 0.625, 0.3075], ["As", 0.8858, 0.875, 0.3075], ["Al", 0.0, 0.0, 0.2635], ["In", 0.25, 0.25, 0.2635], ["Al", 0.0, 0.5, 0.2635], ["In", 0.25, 0.75, 0.2635], ["Al", 0.5, 0.0, 0.2635], ["In", 0.75, 0.25, 0.2635], ["Al", 0.5, 0.5, 0.2635], ["In", 0.75, 0.75, 0.2635], ["As", 0.1142, 0.375, 0.2196], ["As", 0.3858, 0.125, 0.2196], ["As", 0.1142, 0.875, 0.2196], ["As", 0.3858, 0.625, 0.2196], ["As", 0.6142, 0.375, 0.2196], ["As", 0.8858, 0.125, 0.2196], ["As", 0.6142, 0.875, 0.2196], ["As", 0.8858, 0.625, 0.2196], ["Al", 0.0, 0.25, 0.1757], ["In", 0.25, 0.0, 0.1757], ["Al", 0.0, 0.75, 0.1757], ["In", 0.25, 0.5, 0.1757], ["Al", 0.5, 0.25, 0.1757], ["In", 0.75, 0.0, 0.1757], ["Al", 0.5, 0.75, 0.1757], ["In", 0.75, 0.5, 0.1757], ["As", 0.1142, 0.125, 0.1318], ["As", 0.3858, 0.375, 0.1318], ["As", 0.1142, 0.625, 0.1318], ["As", 0.3858, 0.875, 0.1318], ["As", 0.6142, 0.125, 0.1318], ["As", 0.8858, 0.375, 0.1318], ["As", 0.6142, 0.625, 0.1318], ["As", 0.8858, 0.875, 0.1318], ["Al", 0.9857, 0.0106, 0.0896], ["In", 0.2463, 0.254, 0.0869], ["Al", 0.9968, 0.5009, 0.0879], ["In", 0.2489, 0.7546, 0.0865], ["Al", 0.4973, 0.9996, 0.0881], ["In", 0.7456, 0.2554, 0.0845], ["Al", 0.4964, 0.5013, 0.0849], ["In", 0.7498, 0.7535, 0.0875], ["As", 0.1005, 0.3721, 0.0428], ["As", 0.3779, 0.1183, 0.0438], ["As", 0.1048, 0.8916, 0.0482], ["As", 0.3831, 0.6296, 0.0405], ["As", 0.6056, 0.3789, 0.0357], ["As", 0.8912, 0.1371, 0.0417], ["As", 0.6235, 0.8896, 0.0443], ["As", 0.8847, 0.6259, 0.0442], ["Al", 0.9975, 0.2743, 0.9826], ["In", 0.2022, 0.039, 0.0011], ["Al", 0.0055, 0.761, 0.0045], ["In", 0.2103, 0.5246, 0.003], ["Al", 0.4962, 0.2279, 0.9955], ["In", 0.7281, 0.0479, 0.9988], ["Al", 0.5207, 0.7555, 0.0022], ["In", 0.7337, 0.5316, 0.9958], ["O", 0.1826, 0.935, 0.7293], ["O", 0.6861, 0.2977, 0.8915], ["O", 0.6659, 0.2982, 0.7321], ["La", 0.2297, 0.5022, 0.8523], ["La", 0.2578, 0.7732, 0.5721], ["O", 0.5672, 0.0513, 0.8811], ["O", 0.1519, 0.4114, 0.6454], ["O", 0.9394, 0.1241, 0.5609], ["O", 0.9407, 0.2062, 0.6769], ["O", 0.2037, 0.8837, 0.8255], ["La", 0.7321, 0.7752, 0.9294], ["La", 0.0122, 0.786, 0.6436], ["O", 0.849, 0.8988, 0.6859], ["O", 0.9421, 0.9562, 0.4878], ["La", 0.8436, 0.2441, 0.6116], ["La", 0.9757, 0.4935, 0.7915], ["La", 0.1927, 0.7289, 0.7413], ["O", 0.3966, 0.0177, 0.7349], ["La", 0.6791, 0.4772, 0.6983], ["O", 0.0301, 0.6726, 0.7033], ["O", 0.4101, 0.0106, 0.8185], ["O", 0.736, 0.8195, 0.4998], ["O", 0.5199, 0.5052, 0.6515], ["O", 0.6647, 0.4928, 0.5614], ["La", 0.0966, 0.4762, 0.5811], ["La", 0.7145, 0.6833, 0.8246], ["La", 0.5551, 0.1211, 0.601], ["O", 0.8889, 0.1539, 0.8871], ["O", 0.6039, 0.6961, 0.8822], ["O", 0.4642, 0.7077, 0.5838], ["La", 0.8041, 0.1038, 0.7132], ["La", 0.2845, 0.9785, 0.487], ["La", 0.5604, 0.8076, 0.5286], ["O", 0.9498, 0.1262, 0.761], ["La", 0.7068, 0.877, 0.6383], ["La", 0.9893, 0.4658, 0.6824], ["O", 0.5238, 0.2049, 0.7997], ["La", 0.8797, 0.3603, 0.9025], ["O", 0.3258, 0.6184, 0.7118], ["O", 0.4346, 0.1266, 0.6567], ["O", 0.3192, 0.399, 0.8011], ["Hf", 0.2794, 0.9762, 0.7795], ["O", 0.1018, 0.1659, 0.9714], ["O", 0.3228, 0.1712, 0.4847], ["La", 0.1154, 0.063, 0.5837], ["O", 0.3787, 0.3727, 0.8819], ["O", 0.6408, 0.4935, 0.8323], ["La", 0.7982, 0.5864, 0.6032], ["O", 0.992, 0.5995, 0.623], ["O", 0.8892, 0.3406, 0.8261], ["O", 0.4347, 0.2933, 0.5867], ["O", 0.9032, 0.6933, 0.7931], ["O", 0.242, 0.5173, 0.9412], ["O", 0.7276, 0.1226, 0.8337], ["O", 0.0224, 0.5542, 0.8632], ["La", 0.4397, 0.028, 0.9337], ["O", 0.0391, 0.985, 0.8735], ["O", 0.2799, 0.9669, 0.5528], ["O", 0.4732, 0.9337, 0.4803], ["La", 0.0019, 0.6108, 0.9283], ["La", 0.429, 0.7886, 0.841], ["O", 0.7343, 0.6751, 0.6648], ["La", 0.0079, 0.1668, 0.8286], ["O", 0.2816, 0.103, 0.891], ["La", 0.533, 0.4961, 0.889], ["O", 0.3133, 0.2725, 0.7102], ["O", 0.6225, 0.667, 0.9798], ["O", 0.253, 0.7888, 0.6426], ["La", 0.7718, 0.0593, 0.5219], ["O", 0.1421, 0.3002, 0.8618], ["La", 0.4967, 0.1831, 0.7247], ["O", 0.7016, 0.1944, 0.5679], ["O", 0.8726, 0.2294, 0.9589], ["O", 0.191, 0.9497, 0.9467], ["O", 0.1162, 0.6741, 0.9855], ["O", 0.512, 0.8547, 0.6725], ["O", 0.293, 0.7465, 0.4927], ["O", 0.1119, 0.1085, 0.4615], ["La", 0.49, 0.494, 0.5842], ["O", 0.6253, 0.9494, 0.5688], ["O", 0.9427, 0.4335, 0.471], ["La", 0.6942, 0.3154, 0.8068], ["La", 0.5434, 0.8537, 0.7434], ["La", 0.29, 0.2705, 0.639], ["Hf", 0.2388, 0.5715, 0.5036], ["La", 0.0985, 0.1735, 0.7208], ["O", 0.8491, 0.5138, 0.7333], ["O", 0.1217, 0.6517, 0.5396], ["O", 0.1389, 0.5971, 0.4522], ["O", 0.6592, 0.6945, 0.7543], ["O", 0.0771, 0.3772, 0.7402], ["O", 0.9279, 0.3784, 0.5627], ["La", 0.8388, 0.7223, 0.7262], ["La", 0.2292, 0.3035, 0.9278], ["O", 0.298, 0.5243, 0.5602], ["O", 0.6485, 0.0899, 0.4613], ["O", 0.8545, 0.7468, 0.8784], ["O", 0.7062, 0.0928, 0.6484], ["O", 0.8142, 0.2442, 0.4914], ["La", 0.0201, 0.7749, 0.8424], ["La", 0.3276, 0.3131, 0.5279], ["O", 0.5936, 0.1349, 0.9728], ["O", 0.3662, 0.8098, 0.7719], ["O", 0.3969, 0.4939, 0.4843], ["O", 0.807, 0.5407, 0.9384], ["La", 0.9634, 0.0284, 0.9369], ["Hf", 0.2049, 0.9522, 0.8851], ["La", 0.2929, 0.7243, 0.9386], ["O", 0.6198, 0.6029, 0.4688], ["O", 0.0326, 0.3897, 0.9493], ["La", 0.3168, 0.9686, 0.6738], ["O", 0.6326, 0.0339, 0.7548], ["O", 0.1583, 0.5886, 0.7893], ["O", 0.8463, 0.7931, 0.5971], ["Hf", 0.7167, 0.1336, 0.8945], ["O", 0.358, 0.8744, 0.8948], ["O", 0.1818, 0.0989, 0.6484], ["La", 0.2675, 0.4424, 0.7408], ["La", 0.3405, 0.224, 0.8334], ["La", 0.7729, 0.4614, 0.5061], ["O", 0.3902, 0.2311, 0.9599], ["La", 0.4279, 0.6823, 0.6586], ["La", 0.0067, 0.2734, 0.5096], ["O", 0.6031, 0.8666, 0.8148], ["O", 0.1388, 0.76, 0.8973], ["O", 0.1975, 0.1259, 0.7896], ["O", 0.448, 0.8373, 0.9677], ["O", 0.1637, 0.4154, 0.5061], ["Hf", 0.583, 0.0419, 0.8161], ["O", 0.0759, 0.8634, 0.5829], ["O", 0.8596, 0.6112, 0.5345], ["O", 0.7608, 0.9972, 0.9366], ["La", 0.9411, 0.7808, 0.5332], ["O", 0.8077, 0.4244, 0.6493], ["O", 0.1795, 0.2521, 0.5697], ["O", 0.9237, 0.8033, 0.9637], ["O", 0.374, 0.6236, 0.8758]]}, "definitions": "The barrier for holes is the channel's valence edge less the insulator's, and that for electrons is the insulator's conduction edge less the channel's. By our own rule, the glass's valence edge passes over one filled level for every 20 anions, which in oxides usually puts it 0.2 to 0.7 eV under the highest, and with nitrogen can put it further. Its conduction edge passes over up to as many empty levels that are spread over fewer than ten atoms.", "run_times": ["r²SCAN and HSE06 on the channel's crystal in our DFT code (8 atoms): 322 s on 16 vCPUs (Intel Xeon).", "melt, quench and vibrations of the glass with PET-MAD, 6 runs (92 atoms): 702 to 2,034 s each on 4 vCPUs (AMD EPYC, Intel Xeon).", "r²SCAN relaxation of the glass in our DFT code, 6 runs (92 atoms): 170 to 773 s each on 16 vCPUs (AMD EPYC, Intel Xeon).", "levels of the glass in our DFT code, once with HSE06 and twice with dielectric-dependent PBE0, 6 runs (92 atoms): 469 to 843 s each on 16 vCPUs (AMD EPYC, Intel Xeon).", "melt and quench of the insulator on the channel with PET-MAD, 10 runs (225 atoms): 493 to 1,191 s each on 16 vCPUs (AMD EPYC, Intel Xeon).", "r²SCAN relaxation of the stack in our DFT code, 10 runs (225 atoms): 322 to 785 s each on 16 vCPUs (AMD EPYC, Intel Xeon)."]}